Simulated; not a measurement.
{"property": "adsorption energy", "adsorbate": "HNMe2", "adsorbate_name": "dimethylamine", "adsorbate_formula": "C2H7N", "surface": "a free monolayer of WSe₂", "series": ["Adsorption of HNMe2 on layered materials, changing the material"], "definition": "The energy of the slab with one adsorbate, less those of the relaxed clean slab and the free adsorbate, so that a negative one means binding. It has no zero-point, thermal or spin–orbit term.", "method": "Plane-wave PAW DFT in our DFT code, with a dipole correction and Gaussian smearing of 0.01 eV, extrapolated to none. r²SCAN+rVV10 relaxed the slabs at a cutoff of 570 eV with a shifted 2×2 mesh. rev-vdW-DF2, RPBE-D3, HSE06-D3 and ωB97M-V are self-consistent single points on those structures, at 510 eV (570 for ωB97M-V). D3 is the dftd3 library's, with zero damping for RPBE and Becke–Johnson damping for HSE06. VASP 6.6.1 repeated the main single points at 600 eV, from two starts of the spins and with a free moment. The free adsorbate is in a box, at Γ, relaxed from a conformer that the learned potential OrbMol chose. Our DFT code's cutoffs are the middle of a smooth edge, and its single points have its search for lower electronic states. The slab's runs have no spin, and that with the adsorbate was tested for a magnetic state.", "slab": "The sheet has the bulk crystal's lattice, and one atom is held so that it can't drift. Its cell has 32 Se and 16 W, and one adsorbate on one side, which is 0.66 per nm².", "search": "The learned potential PET-MAD with D3 proposed poses from 80 starts and 48 further moves. DFT took a few steps in 10 trials, and went on to relax 4. The search was for the whole molecule, and didn't look for its reactions, whose products may lie much lower. Starts were put in contact, so a barrier may lie between the gas and a structure here.", "known_errors": "Against 9 measured energies of hydrocarbons, N₂ and CO on graphite or graphene, r²SCAN+rVV10 passed our check. It missed them by 0.01 eV on average (3% of their mean), and changes between like cases by 0.02 eV (7%). The other methods' errors in the energies were 6% in rev-vdW-DF2 and 6% in RPBE-D3. No other layered crystal was checked, so this case counts as unchecked. In 76 adsorptions of molecules on silicon and, less often, its oxide and nitride, mostly weak ones, the mean differences from our values corrected to CCSD(T) were 8% (0.05 eV) for r²SCAN+rVV10, 10% for rev-vdW-DF2, 12% for ωB97M-V, 15% for RPBE-D3 and 17% for HSE06-D3. In 70 random cases, two searches that were at least as thorough as this one differed by over 0.05 eV in five (by up to 1.2 eV, or about 50%), and in a sixth only one of them found a minimum with the molecule whole. So a lower structure is missed in a few per cent or more. In 25 cases, 1.3 to 2 times the area moved the energy by 0.02 eV on average (1%), and 0.19 at most. In 27 cases on nine crystalline faces, a slab half as thick again moved it by 0.01 eV on average (1%) and 0.08 at most, but on rutile TiO₂(110) the thickness moved it by up to 0.3 eV (12%).", "adsorption_energy_eV": {"r²SCAN+rVV10": -0.37, "rev-vdW-DF2": -0.35, "RPBE-D3": -0.39, "HSE06-D3": -0.48, "ωB97M-V": -0.43, "r²SCAN+rVV10 in VASP": -0.37}, "agreement": "The 5 functionals agree on the sign. They span 0.13 eV, or 35% of r²SCAN+rVV10's value.", "in_r²SCAN+rVV10": {"geometry": {"about": "A bond here is a distance within 0.4 Å of the sum of two covalent radii, or 0.3 Å with H.", "binding": "No atom of it is within bonding distance of the surface, and it has no ordinary hydrogen bond.", "pair_that_comes_nearest_to_a_bond_ang": {"adsorbate N to surface Se": 3.27}, "height_of_its_lowest_N_over_the_outermost_Se_ang": 2.75, "largest_move_in_the_slab_but_for_H_ang": {"W": 0.01}, "shortest_distance_to_its_periodic_images_ang": 9.03}, "parts_of_the_energy_eV": {"straining_the_slab": 0.0, "straining_the_adsorbate": 0.0, "joining_the_two_in_those_shapes": -0.37}, "rVV10's_term_within_the_whole_eV": -0.23, "bader_charges_e": {"net_on_the_adsorbate's_atoms": 0.02}, "dipole_of_the_free_adsorbate_debye": 0.97, "shift_of_the_vacuum_level_on_adsorption_eV": -0.33, "structure": {"about": "In Å, from the slab's nearest atom, with z along the outward normal.", "cell_ang": [[13.2, 0.0, 0.0], [-6.6, 11.431, 0.0], [0.0, 0.0, 24.0]], "adsorbate": ["C -2.94 -1.61 3.27", "N -1.79 -0.89 2.75", "C -1.71 0.46 3.27", "H -2.93 -2.64 2.89", "H -2.99 -1.64 4.37", "H -3.85 -1.13 2.91", "H -0.94 -1.39 2.97", "H -0.81 0.95 2.90", "H -1.71 0.51 4.37", "H -2.57 1.04 2.91"], "nearest_atoms_of_the_slab": ["Se 0.00 0.00 0.00", "Se -3.31 0.00 0.00", "Se -1.65 -2.86 0.00", "Se -4.95 -2.86 0.00", "Se -1.65 2.86 0.00", "Se -6.60 0.00 0.00", "Se -4.95 2.85 0.00", "Se 1.65 -2.86 0.00", "Se -3.30 -5.72 0.00", "Se 1.65 2.85 0.00"]}}, "orbital_levels_from_the_vacuum_eV": {"about": "A thin slab's edges differ from a thick crystal's, and may be those of either face. An empty level within 1.2 eV of the vacuum is left out.", "r²SCAN+rVV10": {"clean_slab_over_the_whole_zone": {"highest_filled": -5.35, "lowest_empty": -3.65}, "free_adsorbate": {"highest_filled": -5.28}, "clean_slab_on_the_mesh": {"highest_filled": -5.4, "lowest_empty": -3.58}, "with_the_adsorbate_on_the_mesh": {"highest_filled": -5.07, "lowest_empty": -3.25, "shares_of_those_on_the_adsorbate": [0.03, 0.0]}}, "HSE06": {"clean_slab_over_the_whole_zone": {"highest_filled": -5.48, "lowest_empty": -3.44}, "free_adsorbate": {"highest_filled": -6.07}, "clean_slab_on_the_mesh": {"highest_filled": -5.54, "lowest_empty": -3.36}, "with_the_adsorbate_on_the_mesh": {"highest_filled": -5.22, "lowest_empty": -3.05, "shares_of_those_on_the_adsorbate": [0.01, 0.0]}}}, "runs_below": "They are those on the slab with its adsorbate, and any that ran out of memory. The references' had like inputs, and are left out with their warnings. The first steps were stopped after six on purpose, which our DFT code can call a failure.", "run_times": ["search for poses with the learned potential PET-MAD-S 1.6.0 and D3 (58 atoms): 835 s on 16 vCPUs (AMD EPYC).", "r²SCAN+rVV10 first steps from several poses in our DFT code, 3 runs (58 atoms): 522 to 1,158 s each on 8 vCPUs (AMD EPYC, Intel Xeon).", "r²SCAN+rVV10 relaxation in our DFT code, 4 runs (58 atoms): 70 to 636 s each on 8 vCPUs (AMD EPYC).", "r²SCAN+rVV10 single point in our DFT code, 2 runs (58 atoms): 568 to 575 s each on 16 vCPUs (AMD EPYC).", "rev-vdW-DF2 and RPBE single points in our DFT code (58 atoms): 107 s on 8 vCPUs (AMD EPYC).", "HSE06 single point in our DFT code (58 atoms): 24 s on one H200.", "ωB97M-V single point in our DFT code (58 atoms): 56 s on one H200."]}